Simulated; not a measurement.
{"formula": "K7BaLu2B15O30", "space_group": "R32", "property": "orbital make-up of the electronic states", "method": {"name": "r²SCAN, with Löwdin's projections of the states", "program": "our DFT code", "known_error": "In our tests on 61 crystals, our DFT code and VASP agreed within 0.05 eV on a centre and 1 point on a share nine times in ten, but another choice of orbitals often changes a share by 10 to 60% of itself, and typically moves a centre by 0.1 eV, or by 0.3 for an early metal's d and 0.7 for a metal's p."}, "notes": ["Our DFT code projects the states on free atoms' orbitals, made orthogonal by Löwdin's method, and our own script averages over energy, so counts and shares are approximate.", "A shell's centre is the mean energy of the middle 80% of its filled states, over all its element's atoms, and its marks are the means around their 10% and 90% points. Its count includes its share of the bonds, so a formally empty shell has one too.", "What a shell has below the lowest energy that is counted, as in the 2s bands of N, O and F, is left out, so its count can be short.", "Energies are from the valence-band top, and states are counted down to −12 eV, or −17 for K 3p and Ba 5p. A shell may have gaps between its marks, so its centre is a mean and needn't be a level. Weight in a distant band can pull a mark far out, and the centre too.", "The shares of the highest filled and the lowest empty state are means over any states that are degenerate with them. Those within 0.3 eV can differ, since a flatter band nearby can outweigh that state.", "The empty d shell of Ba is projected on for the shares, and not for the counts.", "The d shells of Ba and Lu are wide enough to take in part of the neighbours' states, so their weight in the filled states can be too high.", "r²SCAN puts Lu's filled 4f levels too high, so their centre is too shallow, and their share of the highest filled states can be too high.", "These states are calculated without spin–orbit coupling, which would split Ba 5p and Lu 4f.", "The remaining notes are on the crystal's structure and ground state.", "The gap in r²SCAN is typically 20 to 30% too narrow, by our tests."], "caution": "Some of these results are doubtful; see the notes after them.", "structure": {"cell": {"a": 12.936, "c": 15.73}, "sites": [["K", "3a", 0, 0, 0], ["K", "9d", 0.4892, 0, 0], ["K", "9e", 0.4649, 0, 0.5], ["Ba", "3b", 0, 0, 0.5], ["Lu", "6c", 0, 0, 0.2695], ["B", "9d", 0.7494, 0, 0], ["B", "18f", 0.0797, 0.544, 0.2869], ["B", "18f", 0.0998, 0.8713, 0.1312], ["O", "18f", 0.0047, 0.8179, 0.0761], ["O", "18f", 0.0086, 0.4756, 0.2183], ["O", "18f", 0.0356, 0.5964, 0.3408], ["O", "18f", 0.0364, 0.1448, 0.6318], ["O", "18f", 0.0634, 0.1652, 0.1976]], "relaxed_in": "r²SCAN", "starting_structure": "a measured one from the Crystallography Open Database"}, "values": {"filled_shells": {"K 3p": {"electrons_per_atom": 6.0, "centre_eV": -11.33, "lower_mark_eV": -11.5, "upper_mark_eV": -11.1}, "Ba 5p": {"electrons_per_atom": 5.9, "centre_eV": -10.16, "lower_mark_eV": -10.2, "upper_mark_eV": -8.7}, "Lu 5d": {"electrons_per_atom": 1.2, "centre_eV": -2.71, "lower_mark_eV": -5.2, "upper_mark_eV": -0.9}, "Lu 4f": {"electrons_per_atom": 14.0, "centre_eV": -1.24, "lower_mark_eV": -1.5, "upper_mark_eV": -0.7}, "B 2p": {"electrons_per_atom": 1.1, "centre_eV": -4.66, "lower_mark_eV": -7.1, "upper_mark_eV": -2.1}, "O 2p": {"electrons_per_atom": 5.0, "centre_eV": -2.62, "lower_mark_eV": -6.8, "upper_mark_eV": -0.5}}, "shares_within_0.3_eV_of_the_valence_band_top_percent": {"O 2p": 84, "Lu 4f": 12, "B 2p": 1, "the rest": 3}, "shares_within_0.3_eV_of_the_conduction_band_bottom_percent": {"Ba 5d": 6, "O 2p": 2, "B 2p": 2, "the rest": 89}, "shares_of_the_highest_filled_state_percent": {"O 2p": 84, "Lu 4f": 12, "B 2p": 1, "Ba 5d": 1, "the rest": 2}, "shares_of_the_lowest_empty_state_percent": {"Ba 5d": 5, "B 2p": 1, "O 2p": 1, "the rest": 92}}, "ground_state": {"method": "r²SCAN", "program": "our DFT code", "energy_above_hull_meV_per_atom": 4, "magnetic_order": "none"}, "notes_on_the_results": {"notes": ["The highest energy at which K 3p holds most of the states is −11.12 eV, and the next band begins 0.90 eV above that. The highest energy at which Ba 5p holds most of the states is −10.07 eV, and the next band begins 1.65 eV above that.", "The rest of the states lies in shells that aren't named, such as most elements' outer s, or in no orbital, as between the atoms. At the conduction-band bottom it is so large that the named shells are a poor description. Most metals' empty p shells aren't projected on, so their neighbours' counts and shares take in part of that weight."]}, "run_times": {"this_property": ["Our DFT code, r²SCAN single point with density of states, 2 runs (55 atoms, 3×3×3 k-mesh, 6×6×6 k-mesh for the density of states): 2.7 to 2.8 min each on 16 vCPUs (AMD EPYC).", "Of these, the runs added for the analysis of the shells (methods run: r²SCAN) used 44 vCPU-minutes.", "Of these, the runs added for the analysis of the band edges (methods run: r²SCAN) used 43 vCPU-minutes.", "A calculation may also rest on runs that weren't added for it."]}}